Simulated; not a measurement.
{"formula": "NbMoNi14", "space_group": "P4/mmm", "property": "orbital make-up of the electronic states", "method": {"name": "r²SCAN, with Löwdin's projections of the states", "program": "our DFT code", "known_error": "In our tests on 61 crystals, our DFT code and VASP agreed within 0.05 eV on a centre and 1 point on a share nine times in ten, but another choice of orbitals often changes a share by 10 to 60% of itself, and typically moves a centre by 0.1 eV, or by 0.3 for an early metal's d and 0.7 for a metal's p."}, "notes": ["Our DFT code projects the states on free atoms' orbitals, made orthogonal by Löwdin's method, and our own script averages over energy, so counts and shares are approximate.", "A shell's centre is the mean energy of the middle 80% of its filled states, over all its element's atoms, and its marks are the means around their 10% and 90% points. Its count includes its share of the bonds, so a formally empty shell has one too.", "Energies are from the Fermi level, and states are counted down to −12 eV, or −17 for Nb 4d and Mo 4d. A shell may have gaps between its marks, so its centre is a mean and needn't be a level. Weight in a distant band can pull a mark far out, and the centre too.", "Densities of states are of both spins, and are converged to about 5%, except beside narrow peaks and in dips. Those at the Fermi level are averaged over about 0.1 eV, so beside a steep edge they take in its tail.", "The rest of the states lies in shells that aren't named, such as most elements' outer s, or in no orbital, as between the atoms. Most metals' empty p shells aren't projected on, so their neighbours' counts and shares take in part of that weight.", "The remaining notes are on the crystal's structure and ground state.", "r²SCAN can give a metal moments that are too large, or that the real one lacks, and can choose the wrong order."], "caution": "The crystal's structure or ground state is in some doubt; see the notes after the results.", "structure": {"cell": {"a": 5.051, "c": 6.997}, "sites": [["Nb", "1a", 0, 0, 0], ["Mo", "1c", 0.5, 0.5, 0], ["Ni", "1b", 0, 0, 0.5], ["Ni", "1d", 0.5, 0.5, 0.5], ["Ni", "2e", 0, 0.5, 0.5], ["Ni", "2f", 0, 0.5, 0], ["Ni", "8r", 0.252, 0.252, 0.2563]], "relaxed_in": "r²SCAN", "starting_structure": "a calculated one from the Alexandria database"}, "values": {"filled_shells": {"Nb 4d": {"electrons_per_atom": 4.4, "centre_eV": -3.66, "lower_mark_eV": -5.5, "upper_mark_eV": -1.3}, "Mo 4d": {"electrons_per_atom": 5.4, "centre_eV": -3.62, "lower_mark_eV": -5.4, "upper_mark_eV": -0.9}, "Ni 3d": {"electrons_per_atom": 8.8, "centre_eV": -2.18, "lower_mark_eV": -4.1, "upper_mark_eV": -0.6}}, "states_at_the_fermi_level_per_eV_per_atom": 1.0, "mean_states_per_eV_per_atom_in_ranges_from_the_fermi_level": {"−1.5 to 0 eV": 1.8, "−0.3 to 0 eV": 1.23, "0 to 0.3 eV": 0.72, "0 to 1.5 eV": 0.8}, "shares_at_the_fermi_level_percent": {"Ni 3d": 89, "Mo 4d": 5, "Nb 4d": 2, "the rest": 5}, "states_at_the_fermi_level_per_eV_per_atom_of_its_element": {"Nb 4d": 0.28, "Mo 4d": 0.77, "Ni 3d": 1.01}}, "ground_state": {"method": "r²SCAN", "program": "our DFT code", "energy_above_hull_meV_per_atom": 43, "magnetic_order": "ferromagnetic", "kind_of_order_is_decided_in_this_method": false}, "notes_on_the_results": {"notes": ["Within 1.5 eV of the Fermi level the density of states, per eV and atom and averaged over about 0.1 eV, is highest (2.54) at the lower end of that range. Within 1.5 eV of the Fermi level it is lowest (0.53) at +1.45 eV.", "The remaining notes are on the crystal's structure and ground state.", "The magnetic order is undecided, since the lowest states are too close to rank with confidence."]}, "run_times": {"this_property": ["Our DFT code, r²SCAN single point with density of states (16 atoms, 245 k-points, 1,690-point k-mesh for the density of states, spin-polarised): 75 s on 16 vCPUs (AMD EPYC)."]}}